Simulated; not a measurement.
{"formula": "KZn4(BO3)3", "space_group": "P2/c", "property": "relaxed structure and ground state", "method": {"name": "SCAN", "program": "VASP 6.6.1", "in_general": "The crystal is relaxed with density functional theory in VASP, a plane-wave PAW code, using SCAN, a meta-GGA functional, with spin. DFT starts from a learned potential's guess (PET-MAD or PET-OMat) where that lies near the starting structure, and from the starting structure too where the guess goes far. A few collinear magnetic orders are tried wherever a moment survives, and the relaxation keeps the starting symmetry unless such an order lowers it. All this is at 0 K, for perfectly ordered crystals, without zero-point energy, spin–orbit coupling, a Hubbard U or long-range dispersion forces. VASP gives the energies, forces and stresses, and our own optimiser moves the atoms and the cell, with the stress corrected for the finite cutoff."}, "structure": {"cell": {"a": 6.866, "b": 4.981, "c": 12.466, "beta": 92.75}, "sites": [["K", "2e", 0, 0.2011, 0.25], ["Zn", "4g", 0.2083, 0.3373, 0.5601], ["Zn", "4g", 0.489, 0.1521, 0.1231], ["B", "2f", 0.5, 0.6562, 0.25], ["B", "4g", 0.1866, 0.1515, 0.9498], ["O", "2f", 0.5, 0.3799, 0.25], ["O", "4g", 0.0394, 0.2518, 0.8876], ["O", "4g", 0.2558, 0.1094, 0.4332], ["O", "4g", 0.2748, 0.294, 0.0344], ["O", "4g", 0.4075, 0.2062, 0.6673]], "relaxed_in": "SCAN", "starting_structure": "a measured one from the Crystallography Open Database", "before_relaxation": {"space_group": "P2/c", "cell": {"a": 6.882, "b": 4.994, "c": 12.575, "beta": 92.95}, "sites": [["K", "2e", 0, 0.2044, 0.25], ["Zn", "4g", 0.2083, 0.3351, 0.5602], ["Zn", "4g", 0.4894, 0.1532, 0.1239], ["B", "2f", 0.5, 0.6592, 0.25], ["B", "4g", 0.1901, 0.1554, 0.9513], ["O", "2f", 0.5, 0.3815, 0.25], ["O", "4g", 0.0417, 0.2567, 0.8897], ["O", "4g", 0.2575, 0.1056, 0.4347], ["O", "4g", 0.2755, 0.2961, 0.035], ["O", "4g", 0.4067, 0.204, 0.668]]}}, "values": {"volume_Å3_per_atom": 12.53, "density_g_per_cm3": 3.72, "formation_energy_eV_per_atom": -2.133, "band_gap_eV": 3.36, "least_direct_gap_eV": 3.38, "magnetic_order": "none"}, "measured": ["Measured at an unlisted temperature: a = 6.882 Å, b = 4.994 Å, c = 12.575 Å and β = 92.95° (Chen et al., Solid State Sciences, 2004; COD 1510922). The relaxed volume is 1.3% smaller. In the measured cell, the relaxed fractional coordinates put every atom within 0.04 Å of its measured place."], "notes_on_the_results": {"notes": ["Relaxed KZn₄(BO₃)₃: space group P2/c, 34 atoms in the primitive cell, 12.53 Å³ per atom, 3.72 g/cm³", "Neighbours: K has 12 O (4 at 2.84 to 2.85 and 8 at 3.22 to 3.64 Å) [2 more O at 4.23 Å]. Zn1 and Zn2 have 4 O at 1.90 to 1.99 Å [ZnO₄ tetrahedron, angles 102 to 121°]. B1 and B2 have 3 O at 1.34 to 1.40 Å. O1 has 1 B at 1.38 Å, 2 Zn at 1.95 Å and 2 K at 3.55 Å. O2 has 1 B at 1.34 Å, 1 Zn at 1.90 Å (B–O–Zn 123°) and 2 K at 2.84 and 3.22 Å. O3 has 1 B at 1.40 Å, 2 Zn at 1.93 and 1.99 Å and 1 K at 2.85 Å. O4 has 1 B at 1.39 Å, 2 Zn at 1.92 and 1.93 Å and 1 K at 3.39 Å. O5 has 1 B at 1.37 Å and 2 Zn at 1.96 and 1.98 Å. The shortest Zn–Zn distance is 3.16 Å, K–B 3.26 Å and K–Zn 3.64 Å.", "Formation energy: −2.133 eV per atom, from bcc K (space group Im-3m), hcp Zn (space group P6_3/mmc), α-rhombohedral B (space group R-3m) and O₂ molecules.", "Magnetism: no moments survive from a start with parallel spins.", "Band gap (SCAN): 3.36 eV, indirect, from the zone-boundary point k = (0.5, 0.5, 0) to Γ. The least direct gap is 3.38 eV, at Γ. Here k is in the reciprocal axes of the conventional cell."]}, "run_times": {"this_calculation": ["The learned potential PET-MAD, first guess at the structure, which DFT may not use (34 atoms): 19 s on 4 vCPUs (Intel Xeon).", "VASP, SCAN single point, 2 runs (34 atoms): 7.0 min (50 k-points) and 8.4 min (12 k-points, spin-polarised, light settings) on 16 vCPUs (Intel Xeon).", "The learned potential PET-OMat, finite-difference Hessian to precondition DFT's relaxation (34 atoms): 15 s on 4 vCPUs (Intel Xeon).", "VASP, SCAN relaxation (34 atoms, 12 k-points, 14 steps): 69 min on 16 vCPUs (Intel Xeon).", "VASP, SCAN single point with band energies (34 atoms, 24 k-points, bands at 92 k-points): 30 min on 16 vCPUs (AMD EPYC).", "Together these used 30 vCPU-hours."]}}